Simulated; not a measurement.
{"formula": "FeAuAl2", "space_group": "P4/mmm", "property": "altermagnetism and spin splitting", "method": {"name": "r²SCAN", "program": "dft", "known_error": "Its classing of a given order agreed with a second analysis for all 137 antiferromagnets in our tests, so it is as sure as the calculated order and structure."}, "notes": ["In the calculated order, spins are opposed in all of the Fe–Fe pairs at 3.02 Å and in none at 4.27 Å. The real crystal's pattern can be another.", "The values leave out spin–orbit coupling.", "The remaining notes are on the crystal's structure and ground state.", "r²SCAN puts the magnetic metals Cr, Fe and Co too low in energy beside many of their compounds, so one that has been made can seem unstable, most of all where that element is among its competing phases.", "r²SCAN can give a metal moments that are too large, or that the real one lacks, and can choose the wrong order."], "structure": {"cell": {"a": 3.022, "c": 6.088}, "sites": [["Fe", "1a", 0, 0, 0], ["Au", "1b", 0, 0, 0.5], ["Al", "2h", 0.5, 0.5, 0.2173]], "relaxed_in": "r²SCAN", "starting_structure": "a calculated one from the Alexandria database"}, "values": {"is_altermagnet": false, "largest_spin_moment_within_a_sphere_μB": 1.51}, "ground_state": {"method": "r²SCAN", "program": "dft", "energy_above_hull_meV_per_atom": 76, "magnetic_order": "antiferromagnetic"}, "notes_on_the_results": {"notes": ["It isn't an altermagnet, since a translation takes one spin's atoms to the other's, which makes the two spins' bands the same at every k-point. None of the orders that were searched is one."]}}